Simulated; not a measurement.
{"formula": "Ni9GaAl2", "space_group": "P4/mmm", "property": "optical response and colour of a metal", "method": {"name": "r²SCAN", "program": "dft", "known_error": "In our tests on 21 metals, its reflectance near 633 nm missed the measured one by 4 percentage points in the median, but by 19 to 28 in copper, TiN and AuAl₂, and in an earlier test by 38 in VN."}, "notes": ["The spectrum is that of independent particles, without local fields or spin–orbit coupling. The free electrons' damping isn't calculated, but taken as 0.1 eV. The transitions between bands are smeared by 0.1 eV, and their lifetimes, which would smooth peaks and dips, are left out.", "A reflectance is a flat surface's at normal incidence, and the colour is that of its mirror reflection in daylight. They and ε are means over polarisations. The film is free-standing and has that mean ε, and the sunlight is AM1.5G. The sphere is far smaller than the wavelength, and a value for a range is a mean over photon energy.", "These are the figures of the magnetic order that is given, and can change much with that order. The plasma energy and colour can be far off if the moments are false.", "The lowest plasmon is taken as the first energy at which ε₁ rises through zero with an ε₂ under 2, or under 5 if that zero is sharp. The strongest peak of energy loss can lie far higher. Over 8 eV ε₁ often grazes zero, so the plasmon can be many eV wide, and another zero could have counted. Its energy hasn't been tested against measurement.", "The remaining notes are on the crystal's structure and ground state.", "r²SCAN can give a metal moments that are too large, or that the real one lacks, and can choose the wrong order."], "values": {"unscreened_plasma_energy_of_free_electrons_eV": 4.08, "least_unscreened_plasma_energy_over_polarisations_eV": 3.86, "polarisation_of_plasmon_and_onset": "none, as they are those of the mean ε", "lowest_plasmon_eV": 19.15, "interband_onset_eV": null, "reflectance_percent": {"450 nm": 61, "550 nm": 66, "633 nm": 68, "650 nm": 68}, "permittivity_at_633_nm": {"ε1": -13, "ε2": 25}, "interband_ε2": {"0.5 eV": 28, "0.75 eV": 47, "1 eV": 64, "1.25 eV": 50, "1.5 eV": 43, "2 eV": 24, "3 eV": 9.5, "5 eV": 7.6}, "plasmonic_quality_−ε1/ε2_at_633_nm": 0.5, "colour_CIELAB": {"L*": 85, "a*": -2, "b*": 4, "C*": 5}, "sunlight_absorbed_by_an_opaque_piece_percent": 34, "daylight_through_a_10_nm_film_percent": 19, "width_of_hyperbolic_range_eV": 0.0, "absorption_of_a_small_sphere_in_water_um2_per_um3": {"400 to 700 nm": 17, "700 to 1350 nm": 3.1}, "mean_interband_ε2_from_800_to_2500_nm": 49}, "structure": {"cell": {"a": 3.53, "c": 10.597}, "sites": [["Ni", "1a", 0, 0, 0], ["Ni", "2e", 0, 0.5, 0.5], ["Ni", "2g", 0, 0, 0.3335], ["Ni", "4i", 0, 0.5, 0.1674], ["Ga", "1c", 0.5, 0.5, 0], ["Al", "2h", 0.5, 0.5, 0.3336]], "relaxed_in": "r²SCAN", "starting_structure": "a calculated one from the Alexandria database"}, "ground_state": {"method": "r²SCAN", "program": "dft", "energy_above_hull_meV_per_atom": 0, "magnetic_order": "ferromagnetic"}, "notes_on_the_results": {"notes": ["The free electrons' plasma energy is 4.08 eV (4.2 across c and 3.9 along c). The mean ε₁ first rises through zero at 0.56 eV, but with an ε₂ of 39 that is too damped to count as a plasmon. The lowest zero that is sharp, or has little loss, is the plasmon at 19.15 eV.", "Up to 8 eV, the mean ε₂ of the transitions between bands has local peaks of 66 at 1.0 eV and 9.0 at 4.5 eV. It is already over 1 at 0.3 eV, the lowest energy that is looked at, so no onset is given. A clear window, in which it stays under 1 just above the plasmon, is looked for only where the plasmon lies under 5 eV.", "Between 0.5 and 5 eV, a small sphere of it in water absorbs with its most prominent peak at 3.78 eV, where its cross-section for each volume is 60 μm² per μm³ and ε is −1.5 + 6.0i. The sphere's plasmon needs ε₁ near −3.5 and a small ε₂.", "From 4.54 eV to 4.79 eV, ε₁ is negative for one polarisation and positive for another, and that is the widest of several such stretches. But to count as hyperbolic it has to be larger in size than ε₂ in both, and no such range is 0.05 eV wide. Within that stretch it comes nearest at 4.71 eV, where ε is 0.19 + 8.3i across c and −0.19 + 8.1i along c."]}, "run_times": {"this_property": ["r²SCAN single point with independent-particle optics (12 atoms, 726 k-points, 363-point k-mesh for the optics, 183 bands, k·p interpolation between the k-points, spin-polarised): 80 s on 16 vCPUs (AMD EPYC)."]}}